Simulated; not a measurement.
{"film": "amorphous In–Zn oxide (In:Zn = 5:1)", "defect": "one H in an oxygen vacancy", "method": "Plane-wave PAW DFT in VASP 6.6.1, with the potentials In_d, Ga_d_GW, Zn, O and H, at 450 eV, in a periodic amorphous cell of about 72 metal atoms, made self-consistent at the one k-point (¼, ¼, ¼). Each run begins with a rough one in PBEsol, which in a charged cell gives a BRMIX warning, as it starts from neutral atoms. Every run is a single point at a structure that r²SCAN relaxed in our DFT code, in a cell that a learned potential had quenched. A defect's structure is a minimum from a search about one site. It needn't be the lowest there, nor its charge the stable one. The cell has one defect for about 100 O, and a uniform background cancels any charge. Its O are matched to the perfect film's by the least movement, which also names any vacant site, and a distance from the defect is from the nearest of that site and its H. r²SCAN and LAK are meta-GGAs, and HSE06 is a screened hybrid. A quadrupole coupling, as NMR sees it, is C_Q = eQV_zz/h, where V_zz is the largest principal value in size of the electric field gradient at the nucleus, with the atoms at rest and no spin. η is that tensor's asymmetry, from 0 to 1, and near 1 the sign of C_Q means little. Q is 2.85783 for ²H, −25.58 for ¹⁷O, 772 for ¹¹⁵In, 107 for ⁷¹Ga and 122 for ⁶⁷Zn, in mb (Pyykkö, Mol. Phys. 116, 1328, 2018), the last good to 8%. The cores are frozen, so their polarisation is left out. The atoms described are any H, any hydroxyl's O, the nearest metal to any H on metal and, where electrons are trapped, the nearby metal or pair of metals whose spheres gain most s electrons in r²SCAN. Beside an H, those must also match the metals that hold the electrons in our DFT code. If that leaves no O or no metal, the most changed one is added, which is that within 4 Å whose 1s level the defect moves most, up or down. In, Ga and Zn count as bonded to O within 2.65, 2.35 and 2.5 Å, and to H within 2.45, 2.2 and 2.25, and H to O within 1.3.", "film's_making": "The film is modelled by 7 cubic, periodic and stoichiometric cells of 174 atoms, with no surface and no hydrogen of their own. A learned potential cooled each from a melt, at 30 K/ps from 1,900 to 700 K, at no pressure. Most compositions were cooled more slowly, but those like this one then tend to crystallise. 1 more of this film's cells was dropped for beginning to crystallise. r²SCAN relaxed the cells to zero pressure, though a cube keeps a shear stress of about 1 GPa, and aged them: it put a vacancy (neutral, and +2) or a proton at each O, or a hydride beside each metal atom, relaxed, undid that and relaxed again, and kept any form that was over 0.04 eV lower with no O–O or metal–metal bond. A wider search can still find lower ones. A sputtered or ALD film isn't made so, and its structure may differ.", "known_errors": "Against PySCF's r²SCAN with all electrons in 11 small molecules, the gradients at In, Ga and Zn were on average 10 to 12% too small with the usual potentials, and 2 to 4% with semicore ones, which free the next s and p shells. With either they were about 4% too small at O, and 3% too large at H. In four cells of amorphous InGaZnO₄, semicore potentials raised In's by 10%, Ga's by 9% and Zn's by 4%. No value here is corrected for that. In five defects' cells with the usual potentials, a cutoff of 600 eV or four k-points moved an element's in r²SCAN by under 1% on average. No larger cell was tried, and no second code has repeated a film.", "lab_check": "Against seven measured couplings of Zn, Ga and O in crystalline oxides and hydroxides, r²SCAN's median miss was 20%, which misses our bar of 15%, LAK's 20% and HSE06's 18%. r²SCAN's were 20 to 26% too small at three Ga, 43% at the one Zn, and up to 17% too large at three O. With semicore potentials, which we tried afterwards, its median miss was 18%. We found none at In or H, or in a film.", "series": "Quadrupole couplings: single H atoms in oxygen vacancies in amorphous In–Zn oxide (In:Zn = 5:1)", "cell": {"name": "cell 7, site 89", "atoms_with_no_defect": "In60 Zn12 O102", "side_Å": 13.26, "film's_density_g/cm³": 6.63}, "charge": "+1", "hydrogen_is": "H on metal", "metals_about_the_vacant_site_in_the_perfect_film": "In4", "atoms_within_4_Å_of_the_defect_or_described_below,_by_their_numbers_in_this_cell,_xyz_in_Å": "the vacant site: -0.11 0.14 -0.44; H 173: 0.00 0.00 0.00; In 4: 1.70 0.84 -0.14; In 30: -0.87 0.21 1.69; O 127: -1.71 0.55 -1.62; In 18: -0.91 -1.33 -2.25; O 117: 0.96 1.38 2.11; O 148: 1.94 0.71 -2.17; O 120: 0.19 -2.42 1.38; O 144: 2.63 -1.01 0.45; In 17: -1.66 2.56 -0.39; O 153: -2.44 -1.05 1.15; O 110: 0.57 3.00 -0.41; O 157: -1.77 2.11 1.66; In 55: 1.67 -2.75 -0.18; Zn 63: -3.45 -0.35 -0.58; O 83: -0.13 -3.15 -1.24; O 87: -2.62 -2.10 -1.22; In 8: -1.59 -3.05 0.37; O 143: 0.74 -1.40 -3.50; O 97: -0.58 -0.41 3.65; Zn 70: 1.12 1.52 -3.68; In 29: 1.22 -1.95 3.06; In 52: 1.16 3.38 1.59; O 151: -3.80 1.52 -0.15; O 103: 3.70 1.44 -0.11", "nuclei": [{"nucleus": "²H of atom 173", "is": "an H on metal", "neighbours_(and_how_many_O_each_metal_has)": "In at 1.90 Å (5 O), In at 1.91 Å (4 O); nearest O at 2.42 and 2.70 Å", "C_Q_MHz": {"r²SCAN": 0.041, "LAK": 0.042, "HSE06": 0.043}, "η": {"r²SCAN": 0.78, "LAK": 0.78, "HSE06": 0.77}}, {"nucleus": "¹⁷O of atom 127", "is": "the most changed O within 4 Å", "neighbours_(and_how_many_O_each_metal_has)": "In at 2.12 Å (5 O), In at 2.13 Å (5 O), Zn at 2.21 Å (5 O), In at 2.36 Å (6 O)", "from_the_defect_Å": 2.03, "in_the_perfect_film": "In at 2.10 Å (5 O), In at 2.13 Å (6 O), Zn at 2.14 Å (5 O), In at 2.18 Å (5 O)", "moved_from_there_Å": 0.57, "in_the_perfect_film_in_r²SCAN": {"C_Q_MHz": -2.32, "η": 0.86}, "C_Q_MHz": {"r²SCAN": 3.3, "LAK": 3.06, "HSE06": 3.53}, "η": {"r²SCAN": 0.81, "LAK": 0.85, "HSE06": 0.8}}, {"nucleus": "¹¹⁵In of atom 4", "is": "the nearest metal to an H on metal", "neighbours": "O at 2.05, 2.08, 2.15, 2.43 and 2.45 Å; H at 1.90 Å; nearest metal In at 3.13 Å", "from_the_defect_Å": 1.9, "in_the_perfect_film": "O at 2.08, 2.08, 2.12, 2.14, 2.35 and 2.58 Å; nearest metal In at 3.17 Å", "moved_from_there_Å": 0.22, "in_the_perfect_film_in_r²SCAN": {"C_Q_MHz": -252, "η": 0.77}, "C_Q_MHz": {"r²SCAN": 173, "LAK": 175, "HSE06": 182}, "η": {"r²SCAN": 0.8, "LAK": 0.79, "HSE06": 0.76}}], "other_atoms_within_4_Å": {"columns": "the atom (and its neighbours), its distance from the defect in Å, C_Q in MHz in the perfect film in r²SCAN, the same here in r²SCAN, LAK and HSE06, and η here in r²SCAN", "rows": ["In 30 (4 O and 1 H, was 6 O) 1.91 160 139 138 144 0.44", "In 18 (5 O, was 6 O) 2.46 -218 -254 -252 -270 0.75", "O 117 (In4) 2.70 4.49 4.08 3.85 4.28 0.36", "O 148 (In2Zn, was In2Zn2) 2.74 1.07 4.43 4.13 4.72 0.26", "O 120 (In3, was In4) 2.79 -3.29 4.19 3.83 4.45 0.95", "O 144 (In3) 2.85 3.78 3.53 3.23 3.78 0.58", "In 17 (6 O, was 5 O) 2.87 -266 -290 -287 -305 0.12", "O 153 (In3Zn) 2.90 1.40 -2.03 -1.91 -2.12 0.65", "O 110 (In4) 2.94 1.99 2.26 2.17 2.40 0.51", "O 157 (In2Zn) 3.21 -3.31 2.47 2.34 2.67 0.86", "In 55 (5 O) 3.23 199 177 174 187 0.38", "Zn 63 (5 O) 3.38 -22.4 25.4 26.0 25.7 0.80", "O 83 (In4) 3.39 -1.26 1.41 1.45 1.44 0.95", "O 87 (In3Zn) 3.46 2.92 2.63 2.52 2.76 0.54", "In 8 (6 O) 3.46 -147 -135 -132 -141 0.70", "O 143 (In2Zn2) 3.53 2.27 2.90 2.76 3.05 0.72", "O 97 (In4) 3.72 -2.58 -2.76 -2.54 -2.96 0.92", "Zn 70 (4 O) 3.72 28.6 -22.3 -22.6 -23.2 0.59", "In 29 (5 O) 3.83 -207 -277 -277 -294 0.64", "In 52 (4 O) 3.92 307 360 355 379 0.22", "O 151 (In2Zn2, was InZn2) 3.96 -2.84 -1.38 -1.24 -1.59 0.76", "O 103 (In3Zn) 3.97 1.48 1.77 1.75 1.78 0.78"]}, "run_times": ["r²SCAN ground state, with core levels and field gradients, in VASP, 2 runs (174 atoms): 468 to 638 s each on 16 vCPUs (AMD EPYC, Intel Xeon).", "LAK ground state, with core levels and field gradients, in VASP (174 atoms): 608 s on 16 vCPUs (Intel Xeon).", "HSE06 ground state, with core levels and field gradients, in VASP (174 atoms): 2,882 s on 16 vCPUs (Intel Xeon)."]}